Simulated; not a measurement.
{"formula": "Sr3Mn2MoO9", "space_group": "P-3m1", "property": "electric field gradients and quadrupole couplings", "method": {"name": "r²SCAN+U (U = 1.7 eV on Mn and 2.7 eV on Mo)", "program": "dft", "known_error": "In our tests on 74 crystals, none a known magnet or with a U, 83 quadrupole couplings lay typically 10% from the measured ones, but small ones can be far off, and in four salts with nearly degenerate d orbitals Fe's Mössbauer splittings were mostly 1.6 to 3 times too large."}, "notes": ["The gradients are for atoms at rest. Vzz is the tensor's principal value of largest size. A coupling is the size of eQVzz/h, for the isotope's tabulated quadrupole moment Q (Stone, IAEA, INDC(NDS)-0833, 2021). A site's number counts its element's sites in the structure's order.", "The gradients are those of the magnetic state, whose order, uneven filling of the orbitals or slight distortion can give a site a gradient or an asymmetry that the structure's symmetry forbids. Where it makes a site's atoms differ, the largest is given. An NQR line leaves out the hyperfine field of that order, which would split it.", "The remaining notes are on the crystal's structure and ground state.", "r²SCAN+U can choose the wrong magnetic order, or give one to a crystal that really has none."], "caution": "Some of these results are doubtful; see the notes after them.", "values": {"sites": {"Sr1": {"Vzz_1e21_V_per_m2": 3.11, "asymmetry": 0.0, "isotope": "87Sr", "quadrupole_coupling_size_MHz": 22.9, "highest_NQR_line_MHz": 3.82}, "Sr2": {"Vzz_1e21_V_per_m2": -1.24, "asymmetry": 0.0, "isotope": "87Sr", "quadrupole_coupling_size_MHz": 9.11, "highest_NQR_line_MHz": 1.52}, "Mn": {"Vzz_1e21_V_per_m2": -0.39, "asymmetry": 0.0, "Vzz_axis": "along c", "isotope": "55Mn", "quadrupole_coupling_size_MHz": 3.07, "highest_NQR_line_MHz": 0.922}, "Mo": {"Vzz_1e21_V_per_m2": 0.12, "asymmetry": 0.0, "isotope": "95Mo", "quadrupole_coupling_size_MHz": 0.062, "highest_NQR_line_MHz": 0.018}, "O1": {"Vzz_1e21_V_per_m2": 10.3, "asymmetry": 0.0, "isotope": "17O", "quadrupole_coupling_size_MHz": 6.39, "highest_NQR_line_MHz": 1.92}, "O2": {"Vzz_1e21_V_per_m2": 2.82, "asymmetry": 0.01, "isotope": "17O", "quadrupole_coupling_size_MHz": 1.75, "highest_NQR_line_MHz": 0.524}}}, "structure": {"cell": {"a": 5.556, "c": 6.843}, "sites": [["Sr", "1a", 0, 0, 0], ["Sr", "2d", "1/3", "2/3", 0.3154], ["Mn", "2d", "1/3", "2/3", 0.8415], ["Mo", "1b", 0, 0, 0.5], ["O", "3e", 0.5, 0, 0], ["O", "6i", 0.1621, 0.8379, 0.6606]], "relaxed_in": "r²SCAN+U (U = 1.7 eV on Mn and 2.7 eV on Mo)", "starting_structure": "a calculated one from the Alexandria database"}, "ground_state": {"method": "r²SCAN+U", "program": "dft", "energy_above_hull_meV_per_atom": 9, "magnetic_order": "ferromagnetic", "kind_of_order_is_decided_in_this_method": false}, "notes_on_the_results": {"notes": ["By Löwdin's projections, Mn's d orbitals hold 5.07 electrons, and dxy + dx²−y² − (dxz + dyz)/2 − dz² is 0.00, with z along the axis of Vzz. These counts move charge from anions to cations, so they compare only between sites with like neighbours, and to about 0.03 electron. A positive imbalance makes Vzz more positive, but uneven p orbitals, which aren't counted, often outweigh it.", "At Sr1, Sr2, Mo, O1 and O2, a coarser mesh of k-points may change the gradient by up to a quarter, or by 0.04 × 10²¹ V/m² where it is small.", "The remaining notes are on the crystal's structure and ground state.", "The Mn ions lie on a symmetry axis and, by a rough count from the net moment, may have their d level partly filled, and no run started from a Jahn–Teller distortion that alternates from ion to ion. So r²SCAN+U could have missed a gap that needs such a distortion, or an order of the orbitals or charges.", "The electrons with a U may settle in several states, and this is the lowest that a search found in this cell.", "The crystal comes out as a metal with its U, which suits insulators: a U favours moments, and an order of charges or orbitals that would open a gap can be missed."]}, "run_times": {"this_property": ["r²SCAN+U single point with electric field gradients, 2 runs (15 atoms, spin-polarised): 25 s (486 k-points) and 49 s (1,152 k-points) on 16 vCPUs (AMD EPYC).", "r²SCAN+U single point (15 atoms, 486 k-points, spin-polarised): 28 s on 16 vCPUs (AMD EPYC).", "Together these used 27 vCPU-minutes."]}}